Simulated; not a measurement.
{"formula": "SrHfS3", "space_group": "P2_1/m", "property": "refractive index and optical absorption", "method": {"name": "r²SCAN by independent particles, moved to HSE06's gap, without excitons, local fields, phonons or spin–orbit coupling", "program": "dft", "known_error": "In our tests on 54 crystals with direct gaps over 1.2 eV, it missed the refractive index measured below the gap by 3% on average, while Abbe numbers were about a quarter too high, and absorption near the edge was often only half the measured."}, "notes": ["The onsets share the error of HSE06's gap. In our tests on 150 semiconductors to which it gave 1 to 4 eV, HSE06 missed the measured gap by 0.3 eV on average, and was up to about 1 eV too narrow in ionic ones.", "Coordinates of k are in the reciprocal axes of the conventional cell.", "The remaining notes are on the crystal's structure and ground state.", "The gap in r²SCAN is typically 20 to 30% too narrow, by our tests."], "caution": "Some of these results are doubtful; see the notes after them.", "values": {"refractive_index_at_long_wavelengths": 2.48, "electronic_permittivity": 6.16, "refractive_index_at_589_nm": 2.7, "refractive_index_at_589_nm_by_polarisation": {"at 23° from a": 2.53, "along b": 2.78, "at 32° from c": 2.79}, "birefringence_at_long_wavelengths": 0.221, "birefringence_at_589_nm": 0.26, "abbe_number": null, "onset_of_direct_absorption_at_1_per_μm_eV": 2.42, "onset_above_band_gap_eV": 0.58, "onset_of_direct_absorption_at_10_per_μm_eV": 3.28, "direct_absorption_at_589_nm_per_μm": 0.059, "efficiency_of_an_ideal_solar_cell_0.5_μm_thick_by_direct_absorption_percent": 11.6}, "structure": {"cell": {"a": 7.762, "b": 3.812, "c": 8.19, "beta": 98.39}, "sites": [["Sr", "2e", 0.1483, 0.25, 0.2807], ["Hf", "2e", 0.6655, 0.25, 0.1682], ["S", "2e", 0.1346, 0.25, 0.896], ["S", "2e", 0.5661, 0.25, 0.8343], ["S", "2e", 0.7822, 0.25, 0.4492]], "relaxed_in": "r²SCAN", "starting_structure": "a calculated one from the Alexandria database"}, "ground_state": {"method": "r²SCAN", "program": "dft", "energy_above_hull_meV_per_atom": 65, "magnetic_order": "none"}, "notes_on_the_results": {"notes": ["Every transition is moved up by 0.52 eV, which makes the least direct gap 2.05 eV, as in HSE06. The band gap in HSE06 is 1.84 eV, and without phonons nothing is absorbed between the two.", "The transition across r²SCAN's least direct gap, at a point near k = (0.18, 0, 0.27), is forbidden or nearly so: its Kane energy 2|p|²/m is under 0.01 eV. The first transition at that point whose mean Kane energy is 1 eV or more lies 1.36 eV higher.", "Direct absorption that is under 1 per μm, but can still matter in a thick piece, begins at the least direct gap of 2.05 eV.", "Some polarisation reaches 1 per μm at 2.37 eV, and at 2.59 eV all of them do, a spread of 0.22 eV. The first polarisation lies at 3° from a and the last at 43° from c, 52° apart.", "Up to 9 eV, the mean ε₂, smoothed by 0.1 eV, has peaks of 8.6 at 4.0 eV, 7.4 at 6.8 eV and 7.5 at 7.7 eV.", "Light of 589 nm lies above the direct gap, so the index there is the real part of a complex one, which we haven't tested and which can change fast with the wavelength. The mean index rises by 0.2301 from 656 to 486 nm, for an Abbe number of 7.4, which doesn't count, since the crystal absorbs at or near those wavelengths.", "Sunlight (AM1.5G) offers 18.7 mA/cm² above the band gap of 1.84 eV, of which a film 500 nm thick on a mirror, with no reflection at its front, absorbs 8.3 by direct transitions. With only the radiative loss of a perfect absorber with that gap, a film's efficiency would be 11.6%.", "The remaining notes are on the crystal's structure and ground state.", "The crystal lies 65 meV per atom above another structure of this formula, one from OQMD in space group Pnma."]}, "run_times": {"this_property": ["HSE06 single point with band energies (10 atoms, 72 k-points, bands at 4 k-points): 16 s on 16 vCPUs (AMD EPYC).", "r²SCAN single point with independent-particle optics (10 atoms, 72 k-points, 119 bands, k·p interpolation between the k-points): 71 s on 4 vCPUs (AMD EPYC).", "r²SCAN single point with independent-particle optics (10 atoms, 72 k-points, 1 k-point for the optics, 38 empty bands): 15 s on 4 vCPUs (AMD EPYC).", "Together these used 10 vCPU-minutes."]}}